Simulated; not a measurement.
{"material": "amorphous C₈₅Si₁₀H₅ at 2.803 g/cm³", "nominal_atomic_percent": {"C": 85.0, "H": 5.0, "Si": 10.0}, "how_its_cells_were_made": "Learned potentials (NEPs) cooled 6 melts of about 104 atoms (starting temperature 4000 K) at 140 to 560 K/ps, at the stated density. Of several coolings of each, the amorphous one of lowest energy was annealed by the learned potential PET-MAD. The amorphous ones were 5 from NEP89. VASP, in r²SCAN+rVV10 without spin, then relaxed each glass's atoms at 0 K. Springs hindered gas molecules from forming while it was hot. The density is an input. So fast a quench leaves far more dangling bonds than a real film has, and the composition may really crystallise or unmix.", "remarks": ["Some of these results are doubtful; see the notes after them."], "cell": "Number 5 of 5. One cell's values scatter about the glass's.", "atoms_in_the_cell": {"C": 89, "H": 6, "Si": 10}, "structure": {"method": "A learned potential's quench, last relaxed in r²SCAN+rVV10 by our DFT code.", "cubic_cell_side_angstrom": 9.296, "positions_angstrom": {"C": [[5.44, 2.64, 7.52], [6.36, 4.08, 5.24], [5.64, 1.5, 0.98], [1.67, 9.29, 1.15], [3.3, 5.59, 8.99], [3.12, 4.14, 4.32], [4.06, 8.43, 1.66], [3.11, 6.18, 5.77], [6.02, 6.48, 1.14], [7.62, 8.45, 5.83], [6.74, 2.15, 0.19], [4.67, 6.1, 1.63], [6.31, 3.27, 8.62], [7.4, 9.02, 1.11], [3.71, 8.0, 8.38], [1.47, 8.75, 9.05], [1.8, 6.56, 5.92], [8.14, 2.45, 4.66], [7.24, 0.48, 6.33], [4.25, 4.85, 2.01], [5.55, 4.32, 0.07], [6.49, 6.19, 6.91], [6.02, 2.12, 3.69], [2.54, 0.53, 3.34], [4.89, 7.46, 4.66], [1.7, 8.06, 5.76], [2.79, 6.45, 2.87], [7.88, 7.96, 2.1], [8.21, 1.46, 3.51], [4.84, 8.65, 3.97], [0.78, 8.62, 4.81], [0.42, 0.78, 1.51], [3.73, 7.04, 2.08], [0.64, 6.46, 0.53], [4.91, 2.54, 1.74], [1.66, 7.33, 9.26], [3.58, 2.68, 3.98], [6.52, 7.31, 2.39], [5.58, 6.22, 4.39], [5.43, 8.62, 2.57], [2.5, 2.05, 3.17], [9.21, 8.87, 8.69], [4.6, 7.48, 7.26], [8.29, 7.61, 8.6], [2.88, 6.9, 8.85], [3.1, 8.59, 5.57], [8.62, 2.66, 8.15], [5.82, 8.29, 7.2], [6.35, 0.48, 1.92], [9.29, 0.54, 2.98], [6.69, 2.88, 4.66], [4.8, 3.8, 1.26], [9.07, 6.87, 1.79], [3.82, 4.83, 5.52], [1.85, 4.23, 2.15], [6.68, 6.31, 3.5], [3.64, 1.64, 5.09], [6.78, 7.54, 6.47], [5.05, 1.21, 7.78], [8.9, 5.78, 2.55], [1.16, 0.18, 3.84], [3.61, 0.21, 4.44], [5.99, 0.35, 7.04], [7.98, 1.75, 9.19], [4.54, 5.1, 8.36], [3.01, 4.93, 2.92], [1.87, 2.72, 2.15], [4.69, 0.82, 9.22], [7.81, 5.54, 3.46], [6.62, 5.3, 0.51], [8.64, 8.18, 4.71], [7.78, 5.16, 9.09], [6.93, 1.32, 3.0], [2.66, 2.38, 7.84], [8.41, 8.68, 3.29], [8.71, 6.35, 8.92], [4.77, 2.41, 3.15], [1.03, 2.12, 1.21], [2.76, 9.21, 1.97], [2.71, 9.12, 8.06], [5.27, 5.04, 5.05], [5.26, 6.16, 7.56], [2.28, 9.14, 6.66], [3.5, 1.15, 8.27], [7.66, 3.9, 8.16], [0.37, 4.5, 2.51], [8.56, 0.5, 0.49], [4.59, 8.62, 0.2], [3.97, 7.41, 5.82]], "H": [[1.94, 6.94, 3.31], [4.51, 1.73, 5.73], [8.69, 7.09, 4.67], [9.09, 3.85, 1.82], [9.17, 0.04, 7.7], [6.05, 2.57, 6.64]], "Si": [[1.52, 3.6, 5.1], [0.55, 5.25, 6.24], [8.78, 4.13, 4.12], [3.92, 3.71, 7.21], [1.72, 4.89, 0.42], [7.54, 4.79, 6.54], [1.09, 2.9, 8.82], [6.43, 7.98, 9.12], [8.67, 1.71, 6.39], [1.9, 1.63, 6.21]]}}, "density": {"method": "It's an input.", "g_per_cm3": 2.8}, "pressure": {"method": "The static pressure at that density, in r²SCAN+rVV10 by our DFT code.", "known_error": "It was within 1.5 GPa of VASP's in 19 films. It depends on the quench, and isn't a prediction of a deposited film's stress.", "gpa": 5.5}, "thermal_conductivity": {"method": "Calculated by the harmonic theory of Allen and Feldman, in r²SCAN+rVV10 without spin, by our plane-wave PAW DFT code. That relaxed the cell's atoms again at its volume, to 0.003 eV/Å, and found its force constants by perturbation theory, at 500 eV and the k-point (¼, ¼, ¼). They were interpolated to 4×4×4 wavevectors. The long-ranged forces of the Born charges are left out in this cell, and the levels there are smeared by 0.05 eV. A mode's diffusivity sums its couplings to the others by the heat flux, and we gave that sum's delta function a Gaussian's standard deviation of 2.6 meV, which is four spacings of the lower half of the modes. The modes have Bose–Einstein statistics, and the structure is frozen at every temperature. Anharmonicity, the long free paths of sound waves, any electrons' heat and a film's interfaces are left out.", "known_error": "It failed its check, and can read far too low. For 17 films of silicon nitride, silicon and carbon at room temperature, it gave a median 0.7 of the measured value, and 0.4 to 1.0 for eight in ten. It told them apart no better than one constant does. Hydrogenated silicon came out at a third of the measured value, and a bulk diamond-like carbon at under a tenth. Three carbon films read 0.8 to 1.5 at room temperature, and 0.4 to 0.9 at 100 K.", "cautions": ["Some of these results are doubtful; see the notes after them."], "at_300_k_w_per_m_k": 1.53, "along_x_y_and_z_at_300_k_w_per_m_k": [1.71, 1.74, 1.15], "by_temperature_w_per_m_k": {"100 K": 0.417, "150 K": 0.754, "200 K": 1.06, "250 K": 1.32, "300 K": 1.53, "400 K": 1.84, "500 K": 2.04, "600 K": 2.16}, "notes_on_the_results": {"cautions": ["In this cell, halving or doubling the Gaussian changes the value at 100 K by 24%.", "Its response to a field was very uneven, or off by over 10% by the program's estimate, so it was run again without the field."]}}, "notes_on_the_results": {"remarks": ["1 of the 6 melts ended with crystallites or stacked layers, and is left out."]}, "run_times": ["r²SCAN+rVV10 relaxation, perturbation theory with a field and Allen–Feldman sums in our DFT code (105 atoms): 298 s on 16 vCPUs (AMD EPYC).", "r²SCAN+rVV10 relaxation, perturbation theory and Allen–Feldman sums in our DFT code (105 atoms): 370 s on 16 vCPUs (AMD EPYC)."]}